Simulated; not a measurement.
{"material": "amorphous SiO₂/largely crystalline HfO₂ with an oxide layer of 75% Sc and 25% Be", "family": "dipole layers between amorphous silica and largely crystalline hafnia", "design": {"dopant": "Be", "codopant": "Sc", "share": 75}, "added_cations_1e14_per_cm2": {"Be": 1.81, "Sc": 5.44}, "method": "Learned potentials made this structure. NEP89 quenched the two films, and PET-MAD relaxed them, and then, with every mass set to 25 u, melted the middle of the stack at 5000 K, held it at 3200 K for 4.5 ps, cooled it to 1400 K in 9 ps and then to 100 K, and relaxed it. r²SCAN at 500 eV (PAW, Γ point, dipole correction) then relaxed it for up to 12 steps, towards 0.12 eV/Å. Atoms tagged 0 stayed where the potentials put them, and those tagged 2 moved as one body. The undoped stacks' and crystalline oxides' values were calculated beforehand in the DFT code, with the same PAW files. A threshold shift is the vacuum step of a blank, which is the same stack with a layer of HfO₂, less this stack's.", "check_against_measurements": "This method missed its check: for six elements, differences between mean shifts were 0.32 V off, where 0.25 was allowed and predicting no change gives 0.44. That supports a large change's direction, and not its size. The other quantities are unchecked. No measured shift was compared for Be. Measured with Sc alone, in other stacks: −0.05 V for a whole film of its oxide, with fixed charge taken out (Adachi et al., ECS Transactions 11(4), 157, 2007).", "limits": "There is no silicon channel, gate metal or fixed charge, and the layer was put at the interface by hand. The potentials have no explicit long-range electrostatics. PET-MAD's energies favour large dipoles more than r²SCAN's do, so it probably exaggerates differences between layers. The slab's free faces can set its gap. The melt's height is fixed by an assumed volume for each oxide, which the added thickness mostly repeats.", "note": "This is one small glass. Its step scatters from glass to glass by 0.6 to 1.2 V, depending on the layer, so only the mean of many is a prediction. A state's shares are as the DFT code divides it among the atoms, and another division would give other shares.", "zero_of_the_shifts": "The blank only adds HfO₂ to HfO₂, which should shift nothing, yet its vacuum step lies 0.26 ± 0.05 V from that of the stack with no layer, for an unknown cause. So the zero of these shifts is unsure by about that much, and those from the blank were mostly more negative than the measured ones. This layer's mean shift is negative from the blank and positive from the stack with no layer, so the calculation doesn't show which way it moves a threshold.", "threshold_shift_of_all_cells_V": {"mean": -0.103, "standard_error": 0.061, "cells": 128, "mean_from_the_stack_with_no_layer": 0.162}, "r2SCAN": {"vacuum_step_hafnia_less_silica_eV": -0.679, "slab_gap_eV": 3.863, "highest_filled_state_shares": {"O": 0.95, "Si": 0.0, "Hf": 0.04, "Sc": 0.0, "Be": 0.0}, "lowest_empty_state_shares": {"O": 0.33, "Si": 0.05, "Hf": 0.01, "Sc": 0.6, "Be": 0.01}, "threshold_shift_V": -0.914, "largest_force_left_eV_per_angstrom": 0.108, "dopants": {"Be": {"effective_coordination_number": 2.96, "oxygen_bond_angstrom": 1.558, "share_of_its_oxygens_on_Si": 0.2, "share_of_its_oxygens_on_Hf": 0.6}, "Sc": {"effective_coordination_number": 4.64, "oxygen_bond_angstrom": 2.049, "share_of_its_oxygens_on_Si": 0.35, "share_of_its_oxygens_on_Hf": 0.65}}, "Si_O_Si_bridges": 44, "oxygens_on_one_Si": 8, "O_O_bonds": 0}, "structure_from_the_learned_potentials": {"cell_angstrom": [10.5, 10.5, 29.0], "elements": "O O O Si O O Si O O Si Si Si O O Si Si O Si O Si O Si Si Si O O Si O Si O O O Si Si O O Si O O Si O O Si O O O O O O O O O O Si O Si Si O O Si O O O O O O O O Si O O O O O O O Hf Hf Hf Hf Hf Hf O Hf O Hf O O O O Hf O Hf O O O Hf O O Hf O O O O O O Hf Hf O O O O Hf Hf O O O O O O O O O O Hf O O O O O Hf Hf Hf Hf O Hf O Hf O O O O O Hf O O Sc O O Sc Be O O Sc Sc Sc Be O O O O O Sc", "tags": "1001000010000011101111011111001000101000010000101111001100011000011101012112222121111112122211222211221111112121212121112122212122112222121212211111111111111111111", "positions_angstrom": [[1.139, 10.215, 13.186], [1.394, 6.51, 7.722], [8.62, 4.161, 5.465], [0.705, 6.182, 11.258], [8.257, 10.079, 9.004], [5.277, 7.773, 5.936], [3.845, 8.242, 6.504], [9.301, 0.424, 6.903], [4.836, 8.308, 10.527], [4.896, 7.31, 9.215], [1.675, 0.043, 9.09], [8.517, 4.153, 8.593], [9.757, 8.275, 7.636], [2.667, 0.768, 8.053], [8.585, 9.796, 10.696], [7.07, 2.029, 11.328], [8.023, 3.235, 11.903], [6.628, 7.547, 6.79], [4.346, 5.897, 9.726], [1.227, 9.747, 11.674], [4.027, 2.117, 10.181], [7.695, 7.402, 12.811], [4.367, 3.67, 6.507], [3.87, 8.332, 11.887], [7.962, 8.498, 11.588], [0.842, 6.905, 12.684], [8.439, 4.743, 11.479], [2.302, 8.49, 11.452], [2.022, 5.938, 6.34], [6.277, 7.185, 8.357], [7.888, 0.635, 11.342], [3.202, 4.806, 6.373], [3.911, 0.792, 7.043], [8.727, 9.536, 7.554], [6.548, 2.475, 9.843], [3.847, 7.892, 8.108], [2.649, 3.302, 13.915], [3.892, 2.138, 6.085], [4.679, 3.568, 8.097], [0.535, 7.675, 8.443], [0.061, 2.708, 6.634], [10.024, 5.048, 11.804], [7.195, 4.681, 6.135], [7.486, 8.92, 6.723], [1.434, 8.998, 8.686], [0.747, 5.16, 5.623], [8.19, 1.629, 17.756], [3.81, 9.864, 6.262], [0.195, 6.975, 9.929], [10.189, 9.626, 11.01], [6.316, 7.535, 13.638], [1.211, 4.029, 14.147], [7.202, 4.192, 7.673], [10.064, 4.243, 6.284], [7.534, 5.866, 12.195], [3.672, 5.506, 11.128], [5.148, 2.332, 9.025], [7.341, 6.294, 6.074], [0.371, 0.977, 8.889], [4.285, 2.626, 11.681], [1.998, 0.266, 10.649], [2.702, 7.331, 5.75], [9.688, 4.899, 7.736], [8.979, 2.593, 8.709], [5.714, 4.137, 5.657], [2.072, 5.318, 10.959], [4.526, 4.238, 11.61], [8.238, 4.958, 9.919], [9.943, 1.676, 7.758], [1.484, 1.728, 17.785], [5.21, 1.019, 8.039], [4.268, 9.276, 13.096], [9.989, 0.891, 23.535], [3.134, 10.156, 15.998], [3.119, 1.84, 19.589], [1.24, 3.284, 21.519], [2.993, 4.702, 22.001], [1.24, 2.039, 23.107], [8.246, 7.284, 23.11], [2.987, 5.695, 18.165], [6.492, 4.703, 22.0], [8.248, 3.146, 19.344], [4.747, 9.666, 18.084], [8.299, 8.458, 19.482], [0.744, 4.121, 17.859], [3.023, 0.3, 18.124], [4.646, 6.814, 17.875], [8.251, 8.533, 21.528], [6.685, 7.205, 19.255], [1.242, 5.812, 21.72], [9.993, 9.948, 22.013], [1.244, 8.534, 21.527], [1.243, 2.991, 19.459], [9.826, 7.198, 19.322], [9.996, 8.58, 23.49], [2.991, 8.582, 23.483], [8.241, 2.037, 23.105], [2.99, 3.334, 23.475], [10.016, 1.889, 19.455], [6.464, 5.693, 17.858], [9.99, 3.333, 23.481], [4.741, 0.564, 21.716], [9.97, 9.728, 19.841], [8.195, 4.608, 17.893], [8.355, 9.535, 17.705], [2.982, 7.175, 19.717], [4.744, 8.203, 19.417], [5.052, 6.065, 14.294], [4.743, 5.816, 21.712], [5.914, 5.049, 15.791], [6.489, 3.333, 23.471], [2.9, 4.424, 19.777], [2.99, 9.95, 22.009], [6.496, 0.438, 18.024], [2.996, 6.139, 23.529], [6.519, 4.457, 19.858], [8.244, 0.56, 21.721], [9.958, 4.407, 19.921], [1.192, 9.683, 17.895], [3.955, 4.235, 14.192], [2.991, 0.894, 23.531], [5.688, 1.973, 12.233], [1.239, 0.562, 21.722], [4.739, 3.29, 21.517], [6.491, 9.951, 22.009], [6.596, 9.748, 19.813], [6.493, 6.14, 23.528], [2.643, 2.147, 15.081], [8.247, 3.284, 21.519], [8.244, 5.813, 21.717], [10.019, 0.554, 17.919], [4.818, 2.957, 19.46], [4.74, 2.039, 23.101], [4.744, 7.286, 23.107], [9.992, 6.138, 23.533], [9.993, 4.699, 22.005], [0.026, 1.129, 15.937], [1.243, 7.285, 23.111], [6.486, 1.886, 19.559], [6.494, 8.582, 23.481], [2.926, 9.657, 19.843], [4.742, 8.538, 21.525], [6.489, 0.893, 23.529], [1.209, 8.249, 19.349], [4.83, 1.722, 17.488], [2.816, 4.326, 16.582], [0.038, 5.736, 13.99], [4.061, 7.316, 15.24], [9.865, 5.847, 15.859], [4.514, 3.453, 16.198], [8.655, 6.751, 15.527], [8.838, 7.174, 13.977], [3.976, 6.652, 12.294], [1.123, 3.077, 16.256], [1.576, 0.308, 14.982], [10.02, 5.654, 18.02], [7.461, 8.773, 16.596], [4.906, 4.304, 17.977], [6.409, 9.766, 16.106], [1.332, 6.765, 17.865], [7.631, 7.218, 16.58], [2.937, 2.458, 12.552], [4.668, 9.196, 15.115]]}, "structure_after_r2SCAN": {"cell_angstrom": [10.5, 10.5, 29.0], "elements": "O O O Si O O Si O O Si Si Si O O Si Si O Si O Si O Si Si Si O O Si O Si O O O Si Si O O Si O O Si O O Si O O O O O O O O O O Si O Si Si O O Si O O O O O O O O Si O O O O O O O Hf Hf Hf Hf Hf Hf O Hf O Hf O O O O Hf O Hf O O O Hf O O Hf O O O O O O Hf Hf O O O O Hf Hf O O O O O O O O O O Hf O O O O O Hf Hf Hf Hf O Hf O Hf O O O O O Hf O O Sc O O Sc Be O O Sc Sc Sc Be O O O O O Sc", "tags": "1001000010000011101111011111001000101000010000101111001100011000011101012112222121111112122211222211221111112121212121112122212122112222121212211111111111111111111", "positions_angstrom": [[1.109, 10.196, 13.172], [1.394, 6.51, 7.722], [8.62, 4.161, 5.465], [0.665, 6.191, 11.221], [8.257, 10.079, 9.004], [5.277, 7.773, 5.936], [3.845, 8.242, 6.504], [9.301, 0.424, 6.903], [4.837, 8.322, 10.501], [4.896, 7.31, 9.215], [1.675, 0.043, 9.09], [8.517, 4.153, 8.593], [9.757, 8.275, 7.636], [2.667, 0.768, 8.053], [8.562, 9.817, 10.68], [7.043, 2.044, 11.333], [7.994, 3.255, 11.899], [6.628, 7.547, 6.79], [4.311, 5.904, 9.689], [1.2, 9.752, 11.656], [4.021, 2.089, 10.16], [7.621, 7.44, 12.737], [4.367, 3.67, 6.507], [3.831, 8.36, 11.824], [7.913, 8.51, 11.509], [0.8, 6.96, 12.617], [8.394, 4.762, 11.464], [2.267, 8.497, 11.381], [2.022, 5.938, 6.34], [6.277, 7.185, 8.357], [7.858, 0.65, 11.335], [3.202, 4.806, 6.373], [3.911, 0.792, 7.043], [8.727, 9.536, 7.554], [6.545, 2.485, 9.838], [3.847, 7.892, 8.108], [2.557, 3.364, 13.816], [3.892, 2.138, 6.085], [4.679, 3.568, 8.097], [0.535, 7.675, 8.443], [0.061, 2.708, 6.634], [9.976, 5.083, 11.775], [7.195, 4.681, 6.135], [7.486, 8.92, 6.723], [1.434, 8.998, 8.686], [0.747, 5.16, 5.623], [8.094, 1.79, 17.612], [3.81, 9.864, 6.262], [0.151, 6.976, 9.898], [10.161, 9.65, 11.0], [6.238, 7.589, 13.541], [1.121, 4.108, 14.012], [7.202, 4.192, 7.673], [10.064, 4.243, 6.284], [7.481, 5.885, 12.159], [3.622, 5.511, 11.08], [5.148, 2.332, 9.025], [7.341, 6.294, 6.074], [0.371, 0.977, 8.889], [4.247, 2.636, 11.652], [1.982, 0.281, 10.648], [2.702, 7.331, 5.75], [9.688, 4.899, 7.736], [8.979, 2.593, 8.709], [5.714, 4.137, 5.657], [2.023, 5.319, 10.916], [4.485, 4.244, 11.538], [8.209, 4.967, 9.903], [9.943, 1.676, 7.758], [1.383, 1.869, 17.641], [5.21, 1.019, 8.039], [4.217, 9.34, 12.998], [9.887, 1.094, 23.356], [3.083, 10.298, 15.875], [3.026, 2.02, 19.433], [1.138, 3.487, 21.34], [2.89, 4.904, 21.821], [1.137, 2.242, 22.927], [8.143, 7.486, 22.931], [2.916, 5.874, 17.983], [6.39, 4.905, 21.82], [8.155, 3.308, 19.182], [4.663, 9.83, 17.942], [8.212, 8.627, 19.315], [0.622, 4.254, 17.691], [2.94, 0.473, 17.966], [4.581, 6.984, 17.712], [8.149, 8.736, 21.348], [6.604, 7.381, 19.103], [1.139, 6.015, 21.54], [9.89, 10.15, 21.834], [1.141, 8.736, 21.347], [1.16, 3.16, 19.296], [9.745, 7.385, 19.163], [9.893, 8.782, 23.31], [2.889, 8.784, 23.304], [8.139, 2.239, 22.926], [2.887, 3.537, 23.296], [9.919, 2.074, 19.308], [6.371, 5.834, 17.731], [9.888, 3.535, 23.301], [4.638, 0.766, 21.537], [9.877, 9.924, 19.649], [8.1, 4.753, 17.729], [8.258, 9.697, 17.53], [2.897, 7.36, 19.527], [4.669, 8.362, 19.254], [4.94, 6.151, 14.196], [4.641, 6.019, 21.532], [5.827, 5.156, 15.668], [6.386, 3.536, 23.291], [2.79, 4.615, 19.602], [2.887, 10.152, 21.83], [6.402, 0.6, 17.875], [2.894, 6.342, 23.349], [6.414, 4.646, 19.676], [8.141, 0.762, 21.541], [9.852, 4.602, 19.744], [1.091, 9.83, 17.659], [3.853, 4.313, 14.072], [2.888, 1.096, 23.352], [5.654, 2.009, 12.227], [1.136, 0.764, 21.542], [4.636, 3.492, 21.337], [6.388, 10.153, 21.829], [6.519, 9.932, 19.643], [6.39, 6.342, 23.348], [2.519, 2.239, 15.0], [8.145, 3.487, 21.339], [8.141, 6.015, 21.537], [9.911, 0.722, 17.791], [4.716, 3.128, 19.306], [4.637, 2.242, 22.921], [4.642, 7.488, 22.927], [9.889, 6.34, 23.353], [9.89, 4.902, 21.825], [-0.116, 1.303, 15.804], [1.14, 7.487, 22.932], [6.386, 2.062, 19.397], [6.392, 8.784, 23.301], [2.794, 9.845, 19.661], [4.64, 8.741, 21.345], [6.386, 1.096, 23.35], [1.122, 8.424, 19.157], [4.721, 1.873, 17.344], [2.703, 4.467, 16.442], [-0.036, 5.816, 13.924], [3.938, 7.4, 15.131], [9.761, 5.93, 15.754], [4.401, 3.58, 16.078], [8.574, 6.858, 15.42], [8.779, 7.267, 13.883], [3.915, 6.678, 12.223], [0.983, 3.203, 16.112], [1.445, 0.37, 14.964], [9.926, 5.802, 17.902], [7.378, 8.921, 16.436], [4.786, 4.476, 17.83], [6.312, 9.892, 15.946], [1.238, 6.918, 17.696], [7.555, 7.366, 16.445], [2.877, 2.48, 12.484], [4.574, 9.289, 15.02]]}, "run_times": ["melt and quench of 2 cells with the learned potential PET-MAD, 64 runs (163 atoms): 2,626 to 5,977 s each on 4 vCPUs (AMD EPYC, Intel Xeon).", "r²SCAN relaxation, 128 runs (163 atoms): 97 to 1,027 s each on 16 vCPUs (AMD EPYC, Intel Xeon).", "HSE06 single point, 4 runs (163 atoms): 608 to 987 s each on 16 vCPUs (AMD EPYC, Intel Xeon)."]}